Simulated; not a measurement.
{"formula": "Yb3Ag2", "space_group": "P4/mbm", "property": "relaxed structure and formation energy", "method": {"name": "r²SCAN", "program": "dft", "known_error": "On alloys and other crystals with few anions or none in our tests, it missed measured formation enthalpies by 0.05 eV per atom and volumes by 1.5% on average. Its competing phases and elements may have used any of our builds. Put on one zero, their energies agreed within 0.13 meV per atom in nine of ten, but about one magnetic run in fifty ended in another state."}, "notes": ["The hull is built from a list of measured and predicted phases of these elements, in the same method. Most of those were relaxed by a learned potential and then loosely by DFT, which in a few left the potential's cell as it was.", "In our tests the cohesive energies of 22 transition metals missed by 0.4 eV per atom on average, and a compound carries its elements' errors in proportion.", "The states at the Fermi level are averaged over about 0.1 eV.", "A label such as Yb1 counts that element's sites, in the structure's order.", "The formation energy is relative to fcc Yb and fcc Ag.", "r²SCAN binds trivalent Yb too weakly, by about 0.6 eV for each Yb atom beyond its usual error, and divalent YbCl₂ by 0.4, in our tests against measurement. It also puts Yb's filled 4f levels too high, which narrows the gap of a compound of divalent Yb or closes it."], "caution": "Some of these results are doubtful; see the notes after them.", "values": {"formation_energy_eV_per_atom": -0.31, "energy_above_hull_meV_per_atom": 0, "cohesive_energy_eV_per_atom": 2.67, "band_gap_eV": 0.0, "states_at_fermi_level_per_eV_per_atom": 0.98, "unenhanced_sommerfeld_coefficient_mJ_per_K2_per_mol_of_atoms": 2.31, "density_g_per_cm3": 9.19, "volume_Å3_per_atom": 26.57, "magnetic_order": "none", "formation_energy_with_spin_orbit_eV_per_atom": -0.315, "band_gap_with_spin_orbit_eV": 0.0, "states_at_fermi_level_with_spin_orbit_per_eV_per_atom": null, "dimensions_of_bonding": 3, "is_polar": false, "nearest_neighbours_Å": {"Ag–Ag": 2.9, "Yb–Ag": 3.12}, "neighbours": {"Yb1": "4 Ag at 3.16 Å and 10 Yb (8 at 3.63 and 2 at 4.11 Å)", "Yb2": "6 Ag (2 at 3.12 and 4 at 3.15 Å) and 4 Yb at 3.63 Å", "Ag": "1 Ag at 2.90 Å and 8 Yb (2 at 3.12, 4 at 3.15 and 2 at 3.16 Å)"}, "lowest_mixture_of_other_formulas": [{"formula": "Yb5Ag3", "space_group": "I4/mcm", "share_of_atoms": 0.8, "formation_energy_eV_per_atom": -0.289, "structure_is_from": "the Materials Project"}, {"formula": "YbAg", "space_group": "Pm-3m", "share_of_atoms": 0.2, "formation_energy_eV_per_atom": -0.342, "structure_is_from": "the Materials Project"}], "energy_above_that_mixture_meV_per_atom": -11}, "measured": ["Measured at an unlisted temperature: a = 8.219 Å and c = 4.218 Å (Palenzona, Journal of the Less Common Metals, 1970; COD 1509728). The relaxed volume is 6.8% smaller. In the measured cell, the relaxed fractional coordinates put every atom within 0.20 Å of its measured place. One Ag atom's nearest neighbours in the measured crystal include Ag at 2.58 Å, and in the relaxed one those two lie 2.90 Å apart.", "Measured: density 8.56 g/cm³ (U3Si2 type, X-ray density, X-ray diffraction).", "Measured: volume 28.49 Å³/atom (diffraction)."], "structure": {"cell": {"a": 8.037, "c": 4.112}, "sites": [["Yb", "2a", 0, 0, 0], ["Yb", "4h", 0.1664, 0.6664, 0.5], ["Ag", "4g", 0.3726, 0.8726, 0]], "relaxed_in": "r²SCAN", "before_relaxation": {"source": "a measured one from the Crystallography Open Database", "space_group": "P4/mbm", "cell": {"a": 8.219, "c": 4.218}, "sites": [["Yb", "2a", 0, 0, 0], ["Yb", "4h", 0.181, 0.681, 0.5], ["Ag", "4g", 0.389, 0.889, 0]]}}, "notes_on_the_results": {"notes": ["DFT reaches this structure both by itself and after a learned potential has taken the relaxation's first steps. No distortion of lower symmetry was looked for, except any that an order of spins or orbitals brings, so the crystal may be unstable against one.", "The values with spin–orbit coupling rest on a further run, with no atom moved. All the others leave it out. The states vary steeply with energy near the Fermi level, so their average can be far from the density at that level itself.", "Its volume ends 7% smaller than in the measured structure from which it began, which is beyond the usual error.", "Learned potentials relaxed some other structures of this formula and put them higher, and DFT didn't calculate them, so one may still be lower. The nearest is in space group R-3, and is estimated to lie about 15 meV per atom higher.", "The relaxed crystal is itself among the listed phases, one from the Materials Project, and the Materials Project or the COD lists a sample in its space group.", "No lower state came from starting with parallel or opposed spins."]}, "run_times": {"relaxation_and_ground_state": ["r²SCAN single point, 5 runs (10 atoms): from 19 s (108 k-points, light settings) to 92 s (32 k-points, spin-polarised) on 4 vCPUs (AMD EPYC), summing to 5.6 min.", "r²SCAN relaxation (10 atoms, 160 k-points, 5 steps): 58 s on 16 vCPUs (AMD EPYC).", "r²SCAN relaxation (10 atoms, 72 k-points, 5 steps): 1.8 min on 4 vCPUs (AMD EPYC).", "r²SCAN single point, 5 runs (spin-polarised, light settings): from 18 s (10 atoms, 108 k-points) to 58 s (20 atoms, 54 k-points) on 4 vCPUs (AMD EPYC), summing to 2.8 min.", "r²SCAN single point, 2 runs (10 atoms, 108 k-points, spin-polarised, light settings): 13 to 18 s each on 16 vCPUs (AMD EPYC).", "r²SCAN single point with band energies (10 atoms, 160 k-points, bands at 103 k-points): 15 s on 16 vCPUs (AMD EPYC).", "r²SCAN single point with density of states (10 atoms, 64 k-points, 512-point k-mesh for the density of states): 17 s on 4 vCPUs (AMD EPYC).", "r²SCAN+SOC single point with density of states (10 atoms, 64 k-points, 512-point k-mesh for the density of states): 34 s on 16 vCPUs (AMD EPYC).", "Together these used 79 vCPU-minutes."]}}